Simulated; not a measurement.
{"formula": "Ba3Mg2", "space_group": "P-3m1", "property": "plasma frequency and Fermi velocity", "method": {"name": "r²SCAN", "program": "The DFT code and BoltzTraP2 26.3.1", "known_error": "In our tests on 28 metals, its plasma frequencies missed the measured ones by 13% in the median and were mostly too high, most of all in the magnets Fe and FeSn, at 1.7 and 2.6 times the measured."}, "notes": ["BoltzTraP2 interpolated the bands from 231 irreducible k-points. The sums over the Fermi surface are at 300 K, without spin–orbit coupling. The plasma frequency is Drude's, unscreened. All electrons are taken to have one mean free path λ, which isn't calculated. Correlations that make electrons heavier are left out.", "These are the figures of the magnetic order that is given, and can change much with that order."], "caution": "The crystal's structure or ground state is in some doubt; see the notes after the results.", "values": {"plasma_frequency_eV": 2.48, "rms_fermi_velocity_1e5_m_per_s": 3.42, "resistivity_times_mean_free_path_1e-16_ohm_m2": 29.1, "lowest_plasma_frequency_eV": 2.47, "highest_plasma_frequency_eV": 2.51, "resistivity_times_mean_free_path_along_best_axis_1e-16_ohm_m2": 28.4, "resistivity_times_mean_free_path_along_worst_axis_1e-16_ohm_m2": 29.5}, "structure": {"cell": {"a": 6.134, "c": 7.592}, "sites": [["Ba", "1a", 0, 0, 0], ["Ba", "2d", "1/3", "2/3", 0.3424], ["Mg", "2d", "1/3", "2/3", 0.8671]], "relaxed_in": "r²SCAN", "starting_structure": "a calculated one from the Alexandria database"}, "ground_state": {"method": "r²SCAN", "program": "dft", "energy_above_hull_meV_per_atom": 79, "magnetic_order": "ferromagnetic", "kind_of_order_is_decided_in_this_method": false}, "notes_on_the_results": {"notes": ["The plasma frequency is 2.47 eV in the ab plane and 2.51 along c, with a root mean square of 2.48.", "The resistivity times λ is 29.5 × 10⁻¹⁶ Ω m² in the ab plane and 28.4 along c, with a harmonic mean of 29.1.", "The mean plasma frequency is 1.92 eV for the majority spin and 1.58 eV for the minority spin, which add in squares. In these sums the two spins have 0.54 and 0.46 states per eV and atom, with root-mean-square velocities of 3.59 and 3.20 × 10⁵ m/s. With one relaxation time, the current's spin polarisation is 19%, in favour of the majority spin.", "The remaining notes are on the crystal's structure and ground state.", "Another structure of this formula, one from Alexandria in space group P4/mmm, lies 58 meV per atom below the crystal.", "The magnetic order is undecided, since a rougher run with opposed spins, which are slight within the atomic spheres, ended near or below parallel spins and wasn't followed up. DFT often gives a metal weak moments that the real one lacks, so this one's may not be real."]}, "run_times": {"this_property": ["r²SCAN single point with band energies, 5 runs (5 atoms, 448 k-points, spin-polarised): from 9 s (bands at 231 k-points) to 33 s (bands at 320 k-points) on 16 vCPUs, summing to 96 s.", "BoltzTraP2, band interpolation and Boltzmann transport, 3 runs (5 atoms, 9 bands): from 3 s (38 irreducible k-points) to 7 s (231 irreducible k-points) on 4 vCPUs (Intel Xeon), summing to 13 s.", "Together these used 26 vCPU-minutes."]}}